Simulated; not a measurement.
{"formula": "YAl3(BO3)4", "space_group": "R32", "property": "point defect", "of": {"defect": "Al on Y's site"}, "method": {"name": "r²SCAN supercell at one k-point, searched from several starting structures in PBEsol, corrected for its size, and set against HSE06's band edges", "program": "VASP 6.6.1, with our DFT code for the band edges and the permittivity, and pydefect 0.10.1 for the correction", "known_error": "This sort of defect wasn't checked systematically, but donors' levels deeper than 0.1 eV were 0.4 eV from measured ones on average, and anion vacancies' 0.6 eV; formation energies were 0.5 eV off for Schottky and Frenkel pairs, nearly all in halides, and a like calculation of neutral oxygen vacancies was 0.8 eV off."}, "notes": ["Charges from +2 to −2 were calculated, in a supercell of 120 atoms whose images lie 11.0 Å apart. There, at one mean-value k-point, away from Γ, VASP relaxed 15 defect structures with PBEsol, and then, with r²SCAN, the best at each charge that the defect held. A relaxation stops, often at its first step in the second functional, once it is predicted to gain under 4 meV more in the first or 8 meV in the second, and that gain is counted. One that runs out of steps may have up to 50 meV left. The size correction (after Kumagai and Oba) uses a static permittivity of 9.8 to 10.9 by axis.", "O₂ is taken as no richer than at 1000 K and 1 bar, and all else is at 0 K.", "The remaining notes are on the crystal's structure and ground state.", "The gap in r²SCAN is typically 20 to 30% too narrow, by our tests."], "caution": "Some of these results are doubtful; see the notes after them.", "structure": {"cell": {"a": 9.286, "c": 7.225}, "sites": [["Y", "3a", 0, 0, 0], ["Al", "9d", 0.4442, 0, 0], ["B", "3b", 0, 0, 0.5], ["B", "9e", 0.557, 0, 0.5], ["O", "9e", 0.1488, 0, 0.5], ["O", "9e", 0.4087, 0, 0.5], ["O", "18f", 0.0331, 0.816, 0.1881]], "relaxed_in": "r²SCAN", "starting_structure": "a calculated one from the Materials Project"}, "values": {"host_band_gap_eV": 7.37, "stable_charges": [0, -1, -2], "transition_levels": [{"charges": "0/-1", "above_valence_band_eV": 6.12, "below_conduction_band_eV": 1.24}, {"charges": "-1/-2", "above_valence_band_eV": 6.75, "below_conduction_band_eV": 0.62}], "formation_energy_with_fermi_level_at_valence_band_top_eV": {"0": 1.99, "-1": 8.11, "-2": 14.86}, "formation_energy_with_fermi_level_in_mid_gap_eV": 1.99, "growth_for_these_energies": {"favours_the_defect": "most", "chemical_potentials_from_elements_at_0_K_eV": {"Al": -6.71, "Y": -9.19}, "in_equilibrium_with": ["solid Al₈O₅(BO₄)(BO₃)₃", "solid Al₄B₆O₁₅ from the Materials Project"]}, "opposite_growth": {"chemical_potentials_from_elements_at_0_K_eV": {"Al": -6.59, "Y": -8.55}, "in_equilibrium_with": ["solid YBO₃ from the Materials Project"], "adds_to_formation_energy_eV": 0.51}, "unpaired_electrons": {"0": 0, "-1": 1, "-2": 0}, "capture_of_a_carrier": {"charge_before": -1, "captures": "hole", "zero_phonon_line_eV": 6.12, "relaxation_energy_eV": 1.86, "mean_phonon_energy_meV": 65, "huang_rhys_factor": 28.5, "classical_barrier_to_nonradiative_capture_eV": 2.44, "emission_peak_if_radiative_eV": 4.26, "emission_width_at_300_K_eV": 0.89}}, "ground_state": {"method": "r²SCAN", "program": "our DFT code", "energy_above_hull_meV_per_atom": 0, "magnetic_order": "none"}, "notes_on_the_results": {"notes": ["Aligned by the mean electrostatic potential, HSE06's valence-band top lies 0.94 eV below r²SCAN's, and its conduction-band bottom 0.32 eV above r²SCAN's, whose gap is 6.11 eV with the supercell's settings. Unless it is said below, a deep level stays put while those edges move, so its depth changes by that edge's shift.", "At a charge of 0, it has 6 O at 2.06 to 2.11 Å, where Y had 6 O at 2.32 Å. At a charge of −1, with one unpaired electron and 58% of the atoms' spin on one Al, it has 3 O at 1.95 Å, where Y had 6 O at 2.32 Å (of which 3 O are now 2.76 Å away), and lies 0.5 Å off the site. At a charge of −2, it has 6 O at 2.48 to 2.54 Å and 5 B at 3.02 Å, where Y had 6 O at 2.32 Å and 5 B at 2.99 Å. At a charge of +1 the defect has the localised hole. 70% of its orbital is on one O, with 14% on another O nearby. The first O's bond to B, of 1.39 Å, lengthens by 0.06 Å, and its 2 bonds to Al, of 1.94 to 2.11 Å, change by between −0.06 and +0.68 Å. The O moves 0.44 Å relative to those neighbours.", "At a charge of −1 the defect can capture a hole from the valence-band top, which frees 6.12 eV. The atoms then move, by 4.6 amu^½ Å in mass-weighted distance, and give 1.86 eV to phonons, so the emission peaks at 4.26 eV. Of that relaxation, 0.44 eV is the correction for the cell's size, mostly for the ions' polarisation beyond it. The motion and its forces are only those within the cell. By the forces that set off that motion, the phonons' mean energy is 65 meV, and so the Huang–Rhys factor is 29. That makes the band 0.82 eV wide at half its height in the cold, and 0.89 eV at 300 K. The two states' parabolas cross 2.4 eV up, which is the classical barrier to capture without light. Any error in HSE06's gap passes into these energies. Stiff modes rule the phonons' mean energy, so the Huang–Rhys factor is a lower bound. The hole is taken from its band's edge, though by this method it first traps itself in this crystal, by 1.00 eV, which would lower the zero-phonon line by as much. In our tests in GaN, this method's emission peaks were 0.15 to 0.9 eV too low.", "A hole traps itself beside it by 0.95 eV, and in the perfect crystal by 1.00 eV, so the defect hardly binds it, and the energy and levels at a charge of +1 aren't counted.", "These numbers aren't settled, and are only for information. With the Fermi level at the valence-band top, the formation energy came out at 1.04 eV at a charge of +1. A localised carrier's energy is from an orbital of the distorted cell without it, and moves with its band edge from r²SCAN to HSE06. Counted from the valence-band top, the runs put the level (+1/0) at 0.95 eV.", "By this method, the last electron at a charge of −2 is bound hardly more deeply, if at all, than one that traps itself in the perfect crystal, which gains 1.07 eV with its self-interaction avoided. So it may belong or pass to the host, and that charge may not be stable. An electron that might trap itself beside it wasn't sought. This Al has its usual valence at a charge of 0, so at −2 the last electrons may be trapped on the host's atoms beside it. Only the nearest neighbours are listed, so longer bonds may be left out. HSE06 often makes so wide a gap too narrow, by a few tenths of an eV or, in the widest, by over 2 eV, so levels may lie further from one edge or both than is given, and one just inside the true gap may be missed. The edges' error also passes into the formation energies of charged states, and of those with a shallow or localised carrier."]}, "run_times": {"this_property": ["Our DFT code, r²SCAN single point (20 atoms, 4×4×4 k-mesh): 9 s on 4 vCPUs (AMD EPYC).", "Our DFT code, HSE06 single point with band energies (20 atoms, 28 k-points, bands at 4 k-points): 42 s on 16 vCPUs (AMD EPYC).", "Our DFT code, r²SCAN single point with band energies (20 atoms, 100 k-points, bands at 4 k-points): 10 s on 4 vCPUs (AMD EPYC).", "Our DFT code, r²SCAN DFPT Γ-point phonons, permittivity and Born charges with their ground state (20 atoms, 4×4×4 k-mesh, further k-points of its own for the field's response): 20 s on 16 vCPUs (AMD EPYC).", "pydefect, finite-size charge corrections, 21 runs: 2 to 4 s each on 4 vCPUs, summing to 51 s.", "Its runs, timed or not, include those on the perfect crystal, and any on an element, but not those behind its hull of competing phases."]}}